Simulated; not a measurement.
{"formula": "TlAgPdBr5", "space_group": "C2/c", "property": "orbital make-up of the electronic states", "method": {"name": "r²SCAN+rVV10, with Löwdin's projections of the states", "program": "our DFT code", "known_error": "In our tests on 61 crystals, our DFT code and VASP agreed within 0.05 eV on a centre and 1 point on a share nine times in ten, but another choice of orbitals often changes a share by 10 to 60% of itself, and typically moves a centre by 0.1 eV, or by 0.3 for an early metal's d and 0.7 for a metal's p."}, "notes": ["Our DFT code projects the states on free atoms' orbitals, made orthogonal by Löwdin's method, and our own script averages over energy, so counts and shares are approximate.", "A shell's centre is the mean energy of the middle 80% of its filled states, over all its element's atoms, and its marks are the means around their 10% and 90% points. Its count includes its share of the bonds, so a formally empty shell has one too.", "Energies are from the Fermi level, and states are counted down to −12 eV, or −17 for Tl 6s, Tl 6p and Br 4p. A shell may have gaps between its marks, so its centre is a mean and needn't be a level. Weight in a distant band can pull a mark far out, and the centre too.", "Densities of states are of both spins, and are converged to about 5%, except beside narrow peaks and in dips. Those at the Fermi level are averaged over about 0.1 eV, so beside a steep edge they take in its tail.", "The rest of the states lies in shells that aren't named, such as most elements' outer s, or in no orbital, as between the atoms. Most metals' empty p shells aren't projected on, so their neighbours' counts and shares take in part of that weight.", "These states are calculated without spin–orbit coupling, which would split Br 4p and Tl 6p.", "The remaining notes are on the crystal's structure and ground state.", "r²SCAN+rVV10 puts Cu's and Ag's filled d levels too high, so such a compound's gap is typically 1 to 2 eV too narrow, and can close."], "structure": {"cell": {"a": 9.291, "b": 10.709, "c": 10.753, "beta": 115.24}, "sites": [["Tl", "4e", 0, 0.0897, 0.25], ["Ag", "4e", 0, 0.5035, 0.25], ["Pd", "4c", 0.25, 0.25, 0], ["Br", "4e", 0, 0.776, 0.25], ["Br", "8f", 0.0552, 0.3306, 0.0846], ["Br", "8f", 0.2079, 0.0338, 0.0619]], "relaxed_in": "r²SCAN+rVV10", "starting_structure": "a calculated one from the Alexandria database"}, "values": {"filled_shells": {"Tl 6s": {"electrons_per_atom": 2.0, "centre_eV": -4.0, "lower_mark_eV": -5.5, "upper_mark_eV": -0.8}, "Tl 6p": {"electrons_per_atom": 0.8, "centre_eV": null, "lower_mark_eV": null, "upper_mark_eV": -1.4}, "Ag 4d": {"electrons_per_atom": 9.8, "centre_eV": -2.9, "lower_mark_eV": -4.3, "upper_mark_eV": -1.2}, "Pd 4d": {"electrons_per_atom": 8.7, "centre_eV": -3.24, "lower_mark_eV": -5.0, "upper_mark_eV": -1.3}, "Br 4p": {"electrons_per_atom": 5.3, "centre_eV": -2.65, "lower_mark_eV": -4.9, "upper_mark_eV": -0.9}}, "states_at_the_fermi_level_per_eV_per_atom": 0.066, "mean_states_per_eV_per_atom_in_ranges_from_the_fermi_level": {"−1.5 to 0 eV": 0.86, "−0.3 to 0 eV": 0.16, "0 to 0.3 eV": 0.084, "0 to 1.5 eV": 0.25}, "shares_at_the_fermi_level_percent": {"Br 4p": 57, "Pd 4d": 34, "Ag 4d": 4, "the rest": 4}, "states_at_the_fermi_level_per_eV_per_atom_of_its_element": {"Tl 6s": 0.002, "Tl 6p": 0.002, "Ag 4d": 0.021, "Pd 4d": 0.18, "Br 4p": 0.06}}, "ground_state": {"method": "r²SCAN+rVV10", "program": "our DFT code", "energy_above_hull_meV_per_atom": 56, "magnetic_order": "none"}, "notes_on_the_results": {"notes": ["Part of Tl 6p lies far down, among the s bands, which pull its lower mark down to −15.2 eV, and can pull its centre too, which comes out at −4.86 eV, so neither is given as a value.", "Within 1.5 eV of the Fermi level the density of states, per eV and atom and averaged over about 0.1 eV, is highest (1.85) at the lower end of that range. Within 1.5 eV of the Fermi level it is lowest (0.000) at the upper end of that range."]}, "run_times": {"this_property": ["Our DFT code, r²SCAN+rVV10 single point with density of states (16 atoms, 144 k-points, 700-point k-mesh for the density of states): 93 s on 16 vCPUs (Intel Xeon)."]}}